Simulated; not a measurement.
{"formula": "Mg4HgS5", "space_group": "R3m", "property": "piezoelectric response", "method": {"name": "r²SCAN, from the Berry phases and stresses of strained cells, the Born charges and the vibrations at Γ, at 0 K", "program": "dft", "known_error": "In our tests of r²SCAN on three crystals like wurtzite, d₃₃ was 2 to 20% from the measured one, and a soft crystal's coefficients, or those whose electrons' and atoms' parts largely cancel, can be much further off."}, "notes": ["The coefficients are the independent ones of one domain, in Voigt's notation, with x along a and y in the plane of a and b. e is for a held strain, and d for a free crystal.", "The values leave out spin–orbit coupling.", "The remaining notes are on the crystal's structure and ground state.", "The gap in r²SCAN is typically 20 to 30% too narrow, by our tests."], "structure": {"cell": {"a": 4.044, "c": 49.432}, "sites": [["Mg", "3a", 0, 0, 0], ["Mg", "3a", 0, 0, 0.1969], ["Mg", "3a", 0, 0, 0.3988], ["Mg", "3a", 0, 0, 0.7978], ["Hg", "3a", 0, 0, 0.597], ["S", "3a", 0, 0, 0.1472], ["S", "3a", 0, 0, 0.3492], ["S", "3a", 0, 0, 0.5454], ["S", "3a", 0, 0, 0.7482], ["S", "3a", 0, 0, 0.9505]], "relaxed_in": "r²SCAN", "starting_structure": "a calculated one from the Alexandria database"}, "values": {"largest_longitudinal_e_C_per_m2": 0.43, "largest_longitudinal_d_pC_per_N": 7.6, "largest_shear_d_pC_per_N": 13.7, "size_of_hydrostatic_d_pC_per_N": 0.0, "largest_longitudinal_g_mV_m_per_N": 98.8, "largest_thickness_coupling_k2_percent": 2.4, "largest_shear_thickness_coupling_k2_percent": 5.9, "largest_clamped_film_e31f_C_per_m2": 0.44, "largest_harvesting_figure_GPa": 2.5, "e_C_per_m2": {"e15": 0.18, "e22": 0.33, "e31": 0.19, "e33": -0.4}, "d_pC_per_N": {"d15": 4.0, "d22": 6.6, "d31": 3.4, "d33": -6.8}, "elastic_constants_GPa": {"C11": 91.5, "C12": 46.5, "C13": 40.2, "C33": 98.7, "C44": 16.7, "C14": -8.7}}, "ground_state": {"method": "r²SCAN", "program": "dft", "energy_above_hull_meV_per_atom": 38, "magnetic_order": "none"}, "notes_on_the_results": {"notes": ["The longitudinal e is largest in size along (x, y, z) = (0.00, 0.95, 0.30), at +0.43 C/m². Of that, −0.59 comes from the electrons with the atoms held, and +1.02 from the atoms' shifts.", "A plate's most nearly longitudinal thickness vibration has a coupling k² of up to 2.4%, with the plate's normal along c. Along it, the static permittivity with the cell held is 7.3, and the stiffness against stretching is 99 GPa. A shear thickness vibration's k² is up to 5.9%, with the normal along a. Its motion is along (x, y, z) = (0.00, 0.82, −0.58), with an e of 0.37 C/m² in size and a stiffness at zero field of 28.8 GPa. The static permittivity along that normal is 8.7.", "In a film that its substrate holds in the plane, the transverse coefficient e₃₁,f, which is the charge on its faces for a stretch in the plane, is up to 0.44 C/m² in size, with the film's normal along (x, y, z) = (0.00, 0.95, 0.31). With that normal, e₃₁,f is −0.44 C/m² for a stretch along (x, y, z) = (1.00, 0.00, 0.00), against −0.34 for one across that. Of the −0.44, +0.52 comes from the electrons with the atoms held, and −0.96 from the atoms' shifts. The harvesting figure e₃₁,f²/ε is up to 2.5 GPa, with the normal along (x, y, z) = (0.00, 0.95, 0.31), where the film's relative permittivity is 8.8.", "In size, the largest longitudinal d is 7.6 pC/N, along (x, y, z) = (0.00, 0.97, 0.25). The largest voltage coefficient g of a plate with electrodes on its faces, which is d over the free crystal's permittivity, both along its normal, is 98.8 mV m/N, along c. The largest shear coefficient of any cut is 13.7 pC/N in size, with the field along a, and the shear in a plane that contains the field. The hydrostatic coefficient, which is the polarisation that an equal pressure on all sides gives, is 0.0 pC/N in size. For a field along the polar axis, in whichever sense gives the larger result, the least of the three principal strain coefficients is −3.4 pC/N."]}, "run_times": {"this_property": ["r²SCAN DFPT Γ-point phonons, permittivity and Born charges with their ground state (10 atoms, 100 k-points, further k-points of its own for the field's response): 55 s on 16 vCPUs (AMD EPYC).", "r²SCAN single point with Berry-phase polarisation (10 atoms, 8×8×8 k-mesh): 57 s on 4 vCPUs (AMD EPYC).", "r²SCAN single point with Berry-phase polarisation, 4 runs (10 atoms, 8×8×8 k-mesh): 35 to 49 s each on 16 vCPUs (AMD EPYC), summing to 2.8 min.", "Together these used 64 vCPU-minutes."]}}